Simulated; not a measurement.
{"formula": "C8H8BF2LiN2O4", "space_group": "P2_1/m", "property": "Seebeck coefficient against doping and temperature", "of": {"carriers": "electrons"}, "method": {"name": "Boltzmann equation at a constant relaxation time, on r²SCAN's bands with spin–orbit coupling and without rVV10", "program": "The DFT code and BoltzTraP2 26.3.1", "known_error": "In our only tests with gaps over 1 eV in r²SCAN, on three oxides and TiCoSb, whose gaps reach 2.2 eV, it fell short of all 14 measured coefficients, typically by a third. Our checks add no k-points between the lines that a note describes, so a value can occasionally be off by several times what they show, above all where many bands cross near an edge, as in a supercell."}, "notes": ["Each mass is that of one parabolic band with as many electrons and the same conductivity or Seebeck coefficient.", "The values without an axis are for grains of all orientations side by side. In so low a symmetry the axes are the conductivity's principal ones, which are found anew at each doping and temperature.", "While one sign of carrier conducts, the coefficient depends on how the relaxation time changes with energy, and not on its length. The second set of values has scattering in proportion to the density of states, which in doped crystals missed measurements by more, nearly always falling short, and sometimes had the wrong sign.", "The highest power factor is sought among the dopings of 10¹⁷ to 10²¹ per cm³ that give the coefficient the carriers' own sign, and leave the Fermi level within 0.5 eV of the gap.", "Doping only moves the Fermi level in the static crystal's bands, which is crude at 10²¹ per cm³. Phonon drag and polarons are left out, and whether the crystal can be so doped or so heated isn't calculated.", "The remaining notes are on the crystal's structure and ground state.", "The gap in r²SCAN+rVV10 is typically 20 to 30% too narrow, by our tests."], "caution": "Some of these results are doubtful; see the notes after them.", "values": {"net_doping_per_cm3": [1e+18, 1e+19, 1e+20, 1e+21], "seebeck_coefficient_microvolt_per_K": {"300 K": [-761, -562, -363, -155], "600 K": [-767, -569, -369, -160], "900 K": [-769, -570, -371, -162]}, "seebeck_coefficient_with_scattering_by_density_of_states_microvolt_per_K": {"300 K": [-750, -551, -352, -145], "600 K": [-762, -564, -365, -156], "900 K": [-766, -567, -368, -159]}, "seebeck_coefficient_by_axis_microvolt_per_K": {"best conducting": {"300 K": [-758, -560, -361, null], "600 K": [null, null, null, null], "900 K": [null, null, null, null]}, "second": {"300 K": [null, null, null, null], "600 K": [null, null, null, null], "900 K": [null, null, null, null]}, "third": {"300 K": [-752, -553, -354, -146], "600 K": [-762, -564, -364, -155], "900 K": [-765, -567, -368, -158]}}, "conductivity_over_relaxation_time_1e18_per_ohm_m_s": {"300 K": [null, null, null, null], "600 K": [null, null, null, null], "900 K": [null, null, null, null]}, "conductivity_over_relaxation_time_by_axis_1e18_per_ohm_m_s": {"best conducting": {"300 K": [0.00046, 0.0046, 0.045, 0.39], "600 K": [null, null, null, null], "900 K": [null, null, null, null]}, "second": {"300 K": [null, null, null, null], "600 K": [null, null, null, null], "900 K": [null, null, null, null]}, "third": {"300 K": [0.0003, 0.003, 0.029, 0.25], "600 K": [0.00014, 0.0014, 0.014, 0.12], "900 K": [9.2e-05, 0.00092, 0.009, 0.078]}}, "fermi_level_above_the_conduction_band_bottom_eV": {"300 K": [-0.2, -0.15, -0.08, -0.02], "600 K": [-0.43, -0.32, -0.2, -0.07], "900 K": [-0.67, -0.49, -0.31, -0.12]}, "conductivity_mass_in_electron_masses": {"300 K": [null, null, null, null], "600 K": [null, null, null, null], "900 K": [null, null, null, null]}, "seebeck_mass_in_electron_masses": {"300 K": [7.9, 7.9, 7.8, 6.4], "600 K": [4.2, 4.2, 4.1, 3.4], "900 K": [2.8, 2.8, 2.8, 2.3]}, "highest_power_factor_over_relaxation_time_1e10_W_per_m_K2_s": {"300 K": null, "600 K": null, "900 K": null}, "doping_at_that_power_factor_per_cm3": {"300 K": null, "600 K": null, "900 K": null}, "seebeck_coefficient_at_that_power_factor_microvolt_per_K": {"300 K": null, "600 K": null, "900 K": null}, "gap_of_these_bands_eV": 4.22}, "structure": {"cell": {"a": 6.195, "b": 15.369, "c": 6.029, "beta": 115.08}, "sites": [["Li", "2e", 0.1846, 0.25, 0.4285], ["B", "2e", 0.6415, 0.25, 0.9575], ["C", "4f", 0.0764, 0.6089, 0.3712], ["C", "4f", 0.1105, 0.5275, 0.03], ["C", "4f", 0.2271, 0.5539, 0.3006], ["C", "4f", 0.4305, 0.2002, 0.1634], ["O", "4f", 0.3341, 0.1568, 0.2631], ["O", "4f", 0.4493, 0.6729, 0.956], ["N", "4f", 0.0425, 0.1524, 0.571], ["H", "4f", 0.0667, 0.5854, 0.9148], ["H", "4f", 0.2443, 0.0092, 0.9956], ["H", "4f", 0.2696, 0.4957, 0.4158], ["H", "4f", 0.393, 0.5895, 0.3446], ["F", "2e", 0.5485, 0.25, 0.7046], ["F", "2e", 0.8874, 0.25, 0.0605]], "relaxed_in": "r²SCAN+rVV10", "starting_structure": "a measured one from the Crystallography Open Database"}, "ground_state": {"method": "r²SCAN+rVV10", "program": "dft", "energy_above_hull_meV_per_atom": 227, "magnetic_order": "none"}, "notes_on_the_results": {"notes": ["The electrons are so heavy that they may hop rather than move in bands, which the calculation assumes.", "The bands have a gap of 4.22 eV, against a gap of 4.22 eV without spin–orbit coupling.", "The sums count the calculated bands' states within 1.2 eV of the band edges, with BoltzTraP2's limit on the Fermi function's argument (fd._FD_XMAX) set to 60. For the second set, our script finds the mean squared velocity at each energy in bins of 0.005 meV, on up to eight randomly shifted k-meshes.", "BoltzTraP2 interpolated the bands from 180 k-points that symmetry leaves distinct, and misses further points near the edges by about 1 meV. The crystal's lattice planes lie up to 15.4 Å apart, so each k-point near a band edge was put on a line of 16 across the zone, at right angles to those planes. As a check, the sums were repeated with lines of half as many, and with a Fourier series that is smoother from one line to the next, each time with other random shifts. That changes the given tables of Seebeck coefficients and conductivities by 5% or less, with a coefficient's size taken as at least 86 μV/K and at most 500. Any that it changes by over 5%, or doesn't give, is null, as is an axis's coefficient wherever its conductivity is. So is any mass or power factor that rests on one, or itself changes by over 10%, or whose best doping isn't settled.", "The remaining notes are on the crystal's structure and ground state.", "Its volume ends 6% smaller than in the measured structure from which it began."]}, "run_times": {"this_property": ["r²SCAN single point, 2 runs (52 atoms): 9 s (20 k-points) and 18 s (72 k-points) on 16 vCPUs (AMD EPYC).", "r²SCAN single point with band energies, 2 runs (52 atoms, 20 k-points): 12 s (bands at 26 k-points) and 22 s (bands at 60 k-points) on 16 vCPUs (AMD EPYC).", "r²SCAN+SOC single point with band energies, 2 runs (52 atoms, 20 k-points): 35 s (bands at 30 k-points) and 53 s (bands at 40 k-points) on 16 vCPUs (Intel Xeon).", "r²SCAN+SOC single point with band energies (52 atoms, 20 k-points, bands at 156 k-points): 2.0 min on 16 vCPUs (Intel Xeon).", "BoltzTraP2, band interpolation and Boltzmann transport, 3 runs (52 atoms, 11 bands): from 14 s (100 irreducible k-points) to 23 s (180 irreducible k-points) on 4 vCPUs (AMD EPYC), summing to 58 s.", "Together these used 76 vCPU-minutes."]}}